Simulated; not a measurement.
{"material": "amorphous B₇₀Ca₃₀ oxide", "nominal_atomic_percent": {"B": 29.79, "Ca": 12.77, "O": 57.45}, "how_its_cells_were_made": "The learned potential PET-MAD-S 1.6 cooled 6 melts of about 101 atoms (starting temperature 2500 to 2900 K) at 69 to 80 K/ps, with its pressure corrected to DFT's, to 45% of their starting temperature, and then to 300 K in a few ps. VASP, in r²SCAN+rVV10 without spin, then relaxed each glass's atoms and volume at 0 K. Springs kept the hot anions from pairing. So fast a quench leaves more disorder than a real glass has, and the composition may really crystallise or unmix.", "cell": "Number 3 of 6. One cell's values scatter about the glass's.", "atoms_in_the_cell": {"B": 30, "Ca": 13, "O": 58}, "structure": {"method": "A learned potential's quench, last relaxed in r²SCAN+rVV10 by our DFT code.", "cubic_cell_side_angstrom": 10.495, "positions_angstrom": {"B": [[1.55, 6.67, 3.93], [3.61, 2.97, 5.6], [0.63, 7.96, 0.89], [7.58, 8.26, 5.91], [8.33, 2.3, 8.56], [3.18, 0.65, 1.72], [9.4, 6.95, 7.14], [7.5, 1.17, 0.16], [5.05, 4.39, 4.42], [6.25, 8.01, 9.41], [4.56, 3.34, 7.96], [1.75, 1.63, 6.72], [1.13, 1.61, 9.08], [8.77, 4.56, 7.6], [9.69, 0.74, 4.15], [9.02, 2.89, 3.49], [5.85, 1.97, 9.22], [4.33, 4.79, 0.77], [6.78, 7.72, 1.29], [2.42, 6.34, 0.15], [8.91, 6.71, 0.66], [4.85, 0.11, 3.51], [6.02, 9.31, 7.39], [4.62, 10.45, 5.89], [3.83, 8.35, 6.74], [3.72, 6.49, 4.81], [6.95, 0.17, 2.31], [2.49, 3.18, 1.17], [6.41, 8.6, 3.54], [10.06, 5.15, 3.94]], "Ca": [[1.69, 6.78, 7.72], [7.29, 4.94, 2.54], [1.5, 3.04, 3.61], [10.42, 0.82, 0.9], [6.06, 6.03, 6.8], [1.63, 9.95, 4.46], [9.77, 10.18, 7.29], [3.97, 8.19, 1.77], [6.79, 4.76, 9.59], [3.36, 10.4, 8.98], [0.01, 4.47, 10.42], [9.33, 8.29, 3.28], [7.02, 2.24, 5.96]], "O": [[4.54, 2.97, 6.59], [6.17, 1.25, 10.32], [0.27, 1.09, 3.34], [9.19, 5.98, 3.43], [4.81, 4.59, 8.28], [8.53, 1.61, 9.88], [7.86, 0.57, 1.34], [2.43, 1.83, 1.62], [8.67, 1.72, 4.24], [8.14, 7.78, 1.07], [8.26, 7.13, 6.36], [7.36, 9.54, 2.96], [1.12, 0.55, 6.34], [10.27, 6.9, 0.53], [0.93, 5.45, 4.21], [6.68, 6.88, 8.87], [5.03, 0.72, 4.84], [7.06, 8.02, 4.68], [4.56, 2.23, 8.86], [9.84, 3.79, 4.24], [2.38, 2.38, 5.68], [1.82, 5.72, 9.65], [3.45, 10.29, 0.74], [7.71, 4.46, 6.81], [8.96, 3.68, 8.68], [5.09, 9.14, 3.59], [5.27, 8.19, 6.81], [6.24, 3.86, 4.29], [3.59, 9.55, 5.82], [6.81, 2.6, 8.5], [2.95, 6.54, 3.68], [6.07, 9.23, 8.83], [4.9, 5.75, 4.75], [1.9, 2.13, 7.98], [1.97, 7.59, 0.7], [5.32, 0.09, 7.08], [10.28, 7.92, 7.37], [3.44, 0.29, 3.07], [3.64, 6.02, 0.73], [9.67, 5.65, 7.61], [0.23, 9.09, 1.45], [3.32, 7.06, 5.98], [5.9, 8.04, 0.32], [8.43, 5.49, 0.48], [3.13, 8.43, 7.94], [1.53, 4.0, 1.63], [8.67, 3.16, 2.26], [6.29, 7.41, 2.53], [9.63, 10.04, 4.77], [0.93, 0.27, 9.18], [0.98, 7.84, 3.93], [5.65, 4.83, 0.99], [7.38, 9.32, 6.75], [3.83, 3.66, 4.43], [5.77, 0.74, 2.57], [8.69, 1.61, 7.43], [3.68, 3.59, 0.64], [0.77, 2.47, 10.03]]}}, "density": {"method": "The volume that VASP's r²SCAN+rVV10 gave after the learned potential's quench.", "known_error": "It was 4% from the measured density (root mean square) in 45 oxide glasses and dense films.", "g_per_cm3": 2.55}, "thermal_conductivity": {"method": "Calculated by the harmonic theory of Allen and Feldman, in r²SCAN+rVV10 without spin, by our plane-wave PAW DFT code. That relaxed the cell's atoms again at its volume, to 0.003 eV/Å, and found its force constants by perturbation theory, at 500 eV and Γ. They were interpolated to 4×4×4 wavevectors, with the long-ranged forces of the Born charges. A mode's diffusivity sums its couplings to the others by the heat flux, and we gave that sum's delta function a Gaussian's standard deviation of 1.7 meV, which is four spacings of the lower half of the modes. The modes have Bose–Einstein statistics, and the structure is frozen at every temperature. Anharmonicity, the long free paths of sound waves, any electrons' heat and a film's interfaces are left out.", "known_error": "It usually reads low, and it failed its check on films. For about 55 bulk oxide glasses at room temperature, it gave a median 0.8 of the measured value, and 0.65 to 1.1 for eight in ten. About a quarter of those were measured as diffusivities, which we multiplied by our own heat capacities. For 19 oxide and nitride films the median was 0.8 too, but that range was 0.5 to 1.6, and it predicted the changes between one laboratory's films no better than assuming none. In–Zn and In–Ga–Zn oxides read 0.45 to 0.75, and no oxide of Hf or Zr could be checked. Other temperatures are nearly unchecked, and the cold values can be much lower still, as Si₃N₄'s was at 100 K.", "cautions": ["Some of these results are doubtful; see the notes after them."], "at_300_k_w_per_m_k": 0.751, "along_x_y_and_z_at_300_k_w_per_m_k": [0.685, 0.736, 0.831], "by_temperature_w_per_m_k": {"100 K": 0.423, "150 K": 0.55, "200 K": 0.636, "250 K": 0.7, "300 K": 0.751, "400 K": 0.827, "500 K": 0.881, "600 K": 0.919}, "notes_on_the_results": {"cautions": ["In this cell, some interpolated modes away from Γ are imaginary, and are left out."]}}, "dielectric_response": {"method": "Perturbation theory in r²SCAN+rVV10 by our DFT code, on a shifted 2×2×2 mesh, with the ions' part from the harmonic modes at Γ. One soft mode can dominate that part in a cell.", "known_error": "These weren't themselves checked against measurements. In 356 oxide cells both constants were a median 2% above those of a method in VASP, whose static constant erred by about 25% against measured oxides. That one was 1.6 to 1.8 times too high for five of nine films with much La or Zr, and only 0.4 to 0.6 of the four highest measured constants, those of Nb₂O₅, SrTa₂O₆, LaLuO₃ and a bismuth borate.", "electronic_dielectric_constant": 2.61, "static_dielectric_constant": 7.26, "mean_born_charges_e": {"B": 2.19, "Ca": 2.38, "O": -1.66}}, "run_times": ["r²SCAN+rVV10 relaxation, perturbation theory with a field and Allen–Feldman sums in our DFT code (101 atoms): 316 s on 16 vCPUs (AMD EPYC)."]}